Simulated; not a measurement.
{"formula": "CsLaCdS3", "space_group": "Cmcm", "property": "electric field gradients and quadrupole couplings", "method": {"name": "r²SCAN+rVV10", "program": "dft", "known_error": "In our tests on 74 crystals, 83 quadrupole couplings of various elements lay typically 10% from the measured ones, and within 25% four times in five, though small ones can be far off."}, "notes": ["The gradients are for atoms at rest. Vzz is the tensor's principal value of largest size. A coupling is the size of eQVzz/h, for the isotope's tabulated quadrupole moment Q (Stone, IAEA, INDC(NDS)-0833, 2021). A site's number counts its element's sites in the structure's order.", "The remaining notes are on the crystal's structure and ground state.", "The gap in r²SCAN+rVV10 is typically 20 to 30% too narrow, by our tests."], "caution": "Some of these results are doubtful; see the notes after them.", "structure": {"cell": {"a": 4.307, "b": 15.179, "c": 11.197}, "sites": [["Cs", "4c", 0, 0.2604, 0.25], ["La", "4a", 0, 0, 0], ["Cd", "4c", 0, 0.5414, 0.25], ["S", "4c", 0, 0.944, 0.25], ["S", "8f", 0, 0.3786, 0.5558]], "relaxed_in": "r²SCAN+rVV10", "starting_structure": "a calculated one from the Open Quantum Materials Database"}, "values": {"sites": {"Cs": {"Vzz_1e21_V_per_m2": 3.58, "asymmetry": 0.33, "isotope": "133Cs", "quadrupole_coupling_size_MHz": 0.297, "highest_NQR_line_MHz": 0.063}, "La": {"Vzz_1e21_V_per_m2": -6.12, "asymmetry": 0.78, "Vzz_axis": "along a", "isotope": "139La", "quadrupole_coupling_size_MHz": 30.5, "highest_NQR_line_MHz": 6.1}, "Cd": {"Vzz_1e21_V_per_m2": -9.42, "asymmetry": 0.16}, "S1": {"Vzz_1e21_V_per_m2": 6.13, "asymmetry": 0.86, "isotope": "33S", "quadrupole_coupling_size_MHz": 10.3, "highest_NQR_line_MHz": 5.75}, "S2": {"Vzz_1e21_V_per_m2": 8.67, "asymmetry": 0.03, "isotope": "33S", "quadrupole_coupling_size_MHz": 14.6, "highest_NQR_line_MHz": 7.28}}}, "ground_state": {"method": "r²SCAN+rVV10", "program": "dft", "energy_above_hull_meV_per_atom": 6, "magnetic_order": "none"}, "notes_on_the_results": {"notes": ["Where the asymmetry is near 1, Vzz's sign and axis say little.", "The remaining notes are on the crystal's structure and ground state.", "The crystal's relaxation began in space group Pnma with 24 atoms in the primitive cell, and ended within 0.03 Å of the higher symmetry of space group Cmcm."]}, "run_times": {"this_property": ["r²SCAN+rVV10 single point with electric field gradients (12 atoms, 120 k-points): 39 s on 4 vCPUs (Intel Xeon)."]}}